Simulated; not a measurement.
{"formula": "Ta", "space_group": "P6_3/mmc", "property": "orbital make-up of the electronic states", "method": {"name": "r²SCAN, with Löwdin's projections of the states", "program": "our DFT code", "known_error": "In our tests on 61 crystals, our DFT code and VASP agreed within 0.05 eV on a centre and 1 point on a share nine times in ten, but another choice of orbitals often changes a share by 10 to 60% of itself, and typically moves a centre by 0.1 eV, or by 0.3 for an early metal's d and 0.7 for a metal's p."}, "notes": ["Our DFT code projects the states on free atoms' orbitals, made orthogonal by Löwdin's method, and our own script averages over energy, so counts and shares are approximate.", "A shell's centre is the mean energy of the middle 80% of its filled states, over all its element's atoms, and its marks are the means around their 10% and 90% points. Its count includes its share of the bonds, so a formally empty shell has one too.", "Energies are from the Fermi level, and states are counted down to −17 eV. A shell may have gaps between its marks, so its centre is a mean and needn't be a level. Weight in a distant band can pull a mark far out, and the centre too.", "Densities of states are of both spins, and are converged to about 5%, except beside narrow peaks and in dips. Those at the Fermi level are averaged over about 0.1 eV, so beside a steep edge they take in its tail.", "The rest of the states lies in shells that aren't named, such as most elements' outer s, or in no orbital, as between the atoms. Most metals' empty p shells aren't projected on, so their neighbours' counts and shares take in part of that weight.", "These states are calculated without spin–orbit coupling, which would split Ta 5d."], "caution": "The crystal's structure or ground state is in some doubt; see the notes after the results.", "structure": {"cell": {"a": 5.446, "c": 8.67}, "sites": [["Ta", "2a", 0, 0, 0], ["Ta", "4f", "1/3", "2/3", 0.0621], ["Ta", "6h", 0.8294, 0.6588, 0.25]], "relaxed_in": "r²SCAN", "starting_structure": "a calculated one from the Open Quantum Materials Database"}, "values": {"filled_shells": {"Ta 5d": {"electrons_per_atom": 4.0, "centre_eV": -1.71, "lower_mark_eV": -3.9, "upper_mark_eV": -0.4}}, "states_at_the_fermi_level_per_eV_per_atom": 0.45, "mean_states_per_eV_per_atom_in_ranges_from_the_fermi_level": {"−1.5 to 0 eV": 1.5, "−0.3 to 0 eV": 0.87, "0 to 0.3 eV": 0.34, "0 to 1.5 eV": 0.56}, "shares_at_the_fermi_level_percent": {"Ta 5d": 84, "the rest": 16}, "states_at_the_fermi_level_per_eV_per_atom_of_its_element": {"Ta 5d": 0.37}}, "ground_state": {"method": "r²SCAN", "program": "our DFT code", "energy_above_hull_meV_per_atom": 96, "magnetic_order": "none"}, "notes_on_the_results": {"notes": ["Within 1.5 eV of the Fermi level the density of states, per eV and atom and averaged over about 0.1 eV, is highest (2.10) at −0.80 eV. It stays above half of that from −2.08 to −0.23 eV, which reaches beyond those 1.5 eV. Within 1.5 eV of the Fermi level it is lowest (0.35) at +0.15 eV.", "The remaining notes are on the crystal's structure and ground state.", "The crystal lies 96 meV per atom above another structure of this formula, a measured one (COD 2105715) in space group P-42_1m."]}, "run_times": {"this_property": ["Our DFT code, r²SCAN single point with density of states (12 atoms, 256 k-points, 1,568-point k-mesh for the density of states): 18 s on 16 vCPUs (Intel Xeon)."]}}